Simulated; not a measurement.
{"material": "amorphous Nb₆₁Zr₃₉ oxide", "family": "optical oxide films and glasses", "design": {"base": "Nb", "second": "Zr", "second_percent": 39, "third": null, "third_percent": 0, "fourth": null, "fourth_percent": 0}, "nominal_atomic_percent": {"Nb": 18.46, "O": 69.74, "Zr": 11.8}, "method": "One cell of this glass, which learned potentials quenched from the melt and DFT then relaxed. One cell's values scatter about the glass's. Springs kept the hot anions from pairing. So fast a quench leaves more disorder than a real glass has, and the composition may really crystallise or unmix. VASP then calculated the cells in r²SCAN+rVV10 at one k-point, without spin. A cell counts as relaxed if no force is over 0.15 eV/Å. A learned potential proposes how the ions follow a strain or a field, and directions in which it slides are pinned. That can leave one cell's modulus a fifth too high. The moduli are Voigt's averages, an upper bound. Neighbours are counted within 1.32 times the cation's usual distance to its three nearest anions, and their means are over the cations. The mean bond length averages each kind of bond's median. The formation energy is from the elements' crystals and molecules, whose runs had their own cutoff and k-meshes, with no correction. The electrons' responses are plain r²SCAN's. The spectrum is of independent electrons on a finer mesh, with the empty bands raised by HSE06's shift. Tauc's line is fitted where α is 30,000 to 200,000 per cm, and no gap is given where it ends well below the cells' lowest transitions. The index is at 633 nm, from ε∞ in a finite field, with that spectrum's dispersion.", "check_against_measurements": {"summary": "Against measurements on dense films and bulk glasses of oxides and oxynitrides, this method's mean error, and its root-mean-square error in a change, were: density 1% low and 5% (45 cases); Young's modulus 18% low and 21% (29 cases); index 1% high and 3% (34 cases); dielectric constant κ 3% low and 37% (76 cases); Tauc gap 13% low and 23% (31 cases, and 1 with no value). Over amorphous materials of all sorts, they were 1% high and 2% for 50 bond lengths, and 1% high and 13% for 53 coordination numbers. No formation energy or thermal conductivity was compared.", "properties": {"density": {"bar": "met", "least_change_taken_as_resolved": "12%"}, "Young's modulus": {"bar": "missed, with an error in a change of 21% (23% among films), against a bar of 11% and 64% for predicting no change", "least_change_taken_as_resolved": "26%"}, "refractive index": {"bar": "missed, with an error in a change of 4.1% among films, against a bar of 3.5% and 19% for predicting no change", "least_change_taken_as_resolved": "7%"}, "dielectric constant κ": {"bar": "missed, with an error in a change of 37% (45% among films), against a bar of 15% and 90% for predicting no change", "least_change_taken_as_resolved": "57%"}, "Tauc gap": {"bar": "missed, with an error in a change of 23%, against a bar of 9% and 39% for predicting no change", "least_change_taken_as_resolved": "26%"}, "mean bond length": {"bar": "missed, with an error in a change of 2.7% among films, against a bar of 2% and 22% for predicting no change", "least_change_taken_as_resolved": "4%"}, "mean coordination number": {"bar": "missed, with an error in a change of 13% (15% among films), against a bar of 10% and 69% for predicting no change", "least_change_taken_as_resolved": "17%"}}}, "known_limit": "In the comparison with measurements, five of nine films with much La or Zr had a calculated κ of 1.6 to 1.8 times the measured one, though two of LaLuO₃ had a third too little. So a rise in κ that comes from adding either may not be real.", "atoms_in_the_cell": {"Nb": 18, "O": 69, "Zr": 12}, "density_g_per_cm3": 4.782, "youngs_modulus_gpa": 89.144, "mean_coordination": 5.9, "mean_bond_length_angstrom": 2.036, "formation_energy_ev_per_atom": -3.138, "static_dielectric_constant": 23.182, "refractive_index": 2.186, "tauc_gap_ev": 4.326, "bulk_modulus_gpa": 67.745, "shear_modulus_gpa": 34.803, "electronic_dielectric_constant": 4.558, "hse06_gap_between_levels_at_gamma_ev": 4.127, "failures": [], "structure_from_the_learned_potential": {"cubic_cell_side_angstrom": 11.048, "positions_angstrom": {"Nb": [[6.186, 1.66, 8.037], [7.534, 7.899, 6.729], [3.391, 10.574, 2.546], [2.17, 7.265, 1.242], [8.28, 3.595, 1.502], [4.671, 4.273, 6.631], [0.891, 0.058, 7.031], [10.903, 5.724, 2.732], [2.165, 2.201, 1.024], [4.221, 9.239, 6.75], [10.559, 7.455, 7.357], [9.393, 1.743, 6.205], [1.548, 3.111, 4.794], [10.353, 9.107, 10.584], [5.489, 6.481, 3.003], [7.281, 7.02, 10.99], [2.661, 9.712, 10.165], [8.56, 0.183, 1.63]], "O": [[5.98, 2.965, 1.083], [5.733, 8.14, 7.404], [4.814, 10.002, 5.124], [1.134, 9.006, 0.243], [9.283, 3.435, 9.371], [5.281, 0.175, 7.277], [4.355, 2.499, 7.219], [8.837, 8.059, 0.066], [6.184, 7.425, 1.567], [0.881, 6.848, 6.298], [3.883, 10.663, 0.169], [5.743, 1.405, 4.896], [8.031, 9.86, 2.937], [5.938, 1.42, 9.794], [10.995, 8.023, 9.204], [4.547, 5.714, 7.763], [4.165, 7.049, 4.12], [6.098, 8.126, 10.105], [9.834, 10.687, 9.852], [10.66, 1.341, 7.857], [9.671, 1.235, 2.857], [9.715, 5.292, 4.179], [6.387, 3.646, 7.902], [7.09, 6.589, 3.984], [7.59, 3.607, 3.277], [1.724, 0.292, 1.622], [9.904, 5.822, 7.856], [1.972, 1.814, 6.25], [3.627, 6.219, 1.542], [3.624, 2.653, 4.446], [5.83, 4.247, 5.143], [2.743, 10.54, 6.758], [2.543, 11.0, 4.121], [1.217, 4.875, 4.017], [10.005, 4.182, 1.788], [7.432, 9.135, 5.279], [8.283, 0.825, 5.139], [10.785, 9.462, 3.913], [1.368, 7.091, 3.164], [0.646, 2.198, 10.925], [9.765, 7.179, 2.487], [7.448, 5.984, 6.639], [10.897, 0.487, 5.457], [0.183, 9.46, 7.063], [8.576, 3.538, 6.313], [0.725, 6.124, 0.931], [1.231, 2.186, 3.211], [2.483, 3.899, 1.609], [2.908, 8.842, 2.151], [8.631, 8.428, 8.024], [3.561, 2.516, 10.856], [8.028, 1.371, 7.741], [3.801, 9.142, 8.738], [2.999, 7.634, 10.454], [3.196, 7.855, 6.294], [5.017, 5.586, 10.45], [7.199, 10.764, 0.419], [5.124, 4.662, 2.653], [4.05, 1.51, 2.137], [10.864, 2.965, 5.439], [7.655, 5.193, 0.873], [10.156, 10.259, 1.359], [9.374, 7.586, 5.747], [2.944, 4.704, 5.843], [1.63, 10.809, 9.14], [8.714, 1.954, 0.468], [6.862, 1.169, 2.558], [5.258, 10.332, 2.573], [7.558, 6.019, 9.449]], "Zr": [[7.952, 4.897, 4.895], [4.359, 4.278, 0.689], [9.178, 8.456, 3.908], [2.311, 6.483, 4.934], [5.59, 0.89, 0.699], [5.491, 2.719, 3.376], [3.832, 1.033, 5.736], [10.094, 1.744, 9.846], [8.248, 4.618, 8.202], [0.264, 0.208, 3.215], [4.625, 7.134, 9.221], [6.601, 10.741, 4.197]]}}, "structure_relaxed_by_dft": {"cubic_cell_side_angstrom": 11.036, "positions_angstrom": {"Nb": [[6.204, 1.636, 8.03], [7.56, 7.893, 6.765], [3.416, 10.542, 2.593], [2.167, 7.272, 1.227], [8.215, 3.602, 1.416], [4.631, 4.204, 6.554], [0.936, 0.082, 7.089], [10.886, 5.711, 2.683], [2.12, 2.177, 1.08], [4.266, 9.239, 6.737], [10.576, 7.468, 7.388], [9.41, 1.756, 6.217], [1.561, 3.155, 4.809], [10.357, 9.135, 10.566], [5.48, 6.471, 2.96], [7.268, 7.044, 10.951], [2.676, 9.691, 10.155], [8.582, 0.152, 1.65]], "O": [[5.991, 2.935, 1.062], [5.749, 8.132, 7.417], [4.771, 10.013, 5.063], [1.157, 9.008, 0.263], [9.17, 3.504, 9.501], [5.339, 0.132, 7.236], [4.348, 2.442, 7.242], [8.847, 8.052, 11.014], [6.193, 7.432, 1.537], [0.909, 6.865, 6.318], [3.87, 10.631, 0.221], [5.75, 1.424, 4.911], [8.021, 9.833, 2.961], [5.923, 1.382, 9.782], [0.047, 8.048, 9.196], [4.586, 5.682, 7.621], [4.154, 7.018, 4.085], [6.009, 8.112, 10.117], [9.811, 10.706, 9.833], [10.681, 1.402, 7.871], [9.7, 1.186, 2.882], [9.711, 5.298, 4.141], [6.378, 3.608, 7.835], [7.092, 6.58, 3.944], [7.596, 3.629, 3.218], [1.737, 0.271, 1.695], [9.88, 5.848, 7.897], [1.966, 1.803, 6.252], [3.639, 6.227, 1.51], [3.656, 2.716, 4.516], [5.834, 4.24, 5.104], [2.769, 10.532, 6.775], [2.512, 11.001, 4.158], [1.214, 4.887, 3.963], [9.933, 4.206, 1.727], [7.411, 9.114, 5.304], [8.263, 0.853, 5.166], [10.751, 9.417, 3.935], [1.328, 7.109, 3.139], [0.611, 2.173, 10.96], [9.744, 7.172, 2.431], [7.458, 5.984, 6.605], [10.884, 0.508, 5.491], [0.194, 9.486, 7.063], [8.589, 3.56, 6.322], [0.748, 6.109, 0.893], [1.263, 2.22, 3.216], [2.47, 3.907, 1.605], [2.926, 8.822, 2.184], [8.661, 8.444, 8.06], [3.527, 2.44, 10.896], [8.077, 1.394, 7.787], [3.797, 9.135, 8.708], [2.997, 7.648, 10.422], [3.253, 7.843, 6.272], [4.843, 5.49, 10.323], [7.219, 10.727, 0.437], [5.125, 4.65, 2.621], [4.067, 1.508, 2.206], [10.855, 2.992, 5.427], [7.562, 5.207, 0.788], [10.133, 10.164, 1.344], [9.378, 7.574, 5.771], [2.858, 4.703, 5.846], [1.625, 10.802, 9.13], [8.712, 1.909, 0.5], [6.881, 1.16, 2.574], [5.286, 10.32, 2.54], [7.383, 6.061, 9.35]], "Zr": [[7.954, 4.884, 4.875], [4.316, 4.238, 0.674], [9.135, 8.392, 3.907], [2.291, 6.501, 4.909], [5.593, 0.845, 0.719], [5.519, 2.716, 3.362], [3.832, 1.028, 5.728], [10.046, 1.784, 9.838], [8.208, 4.638, 8.201], [0.301, 0.188, 3.333], [4.602, 7.088, 9.155], [6.604, 10.736, 4.218]]}}, "run_times": ["melt and quench on the learned potential PET-MAD-S 1.6 (with VASP's single points, to correct its pressure), 6 runs (96 to 99 atoms): 4,766 to 8,952 s each on 4 vCPUs (AMD EPYC).", "r²SCAN+rVV10 relaxation in VASP, 6 runs (96 to 99 atoms): 384 to 1,068 s each on 16 vCPUs (AMD EPYC, Intel Xeon).", "r²SCAN response to a field in VASP, 4 runs (96 to 99 atoms): 1,872 to 4,065 s each on 16 vCPUs (AMD EPYC, Intel Xeon).", "r²SCAN+rVV10 force constants in VASP, 4 runs (96 to 99 atoms): 506 to 781 s each on 16 vCPUs (AMD EPYC).", "r²SCAN+rVV10 elastic constants in VASP, 6 runs (96 to 99 atoms): 842 to 1,582 s each on 16 vCPUs (AMD EPYC, Intel Xeon).", "HSE06 levels in VASP, 4 runs (96 to 99 atoms): 172 to 294 s each on 16 vCPUs (AMD EPYC, Intel Xeon).", "r²SCAN optical spectrum in VASP, 4 runs (96 to 99 atoms): 687 to 1,257 s each on 16 vCPUs (AMD EPYC, Intel Xeon)."]}